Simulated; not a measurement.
{"formula": "Y3MgRh4", "space_group": "R-3m", "property": "optical response and colour of a metal", "method": {"name": "r²SCAN", "program": "dft", "known_error": "In our tests on 21 metals, its reflectance near 633 nm missed the measured one by 4 percentage points in the median, but by 19 to 28 in copper, TiN and AuAl₂, and in an earlier test by 38 in VN."}, "notes": ["The spectrum is that of independent particles, without local fields or spin–orbit coupling. The free electrons' damping isn't calculated, but taken as 0.1 eV. The transitions between bands are smeared by 0.1 eV, and their lifetimes, which would smooth peaks and dips, are left out.", "A reflectance is a flat surface's at normal incidence, and the colour is that of its mirror reflection in daylight. They and ε are means over polarisations. The film is free-standing and has that mean ε, and the sunlight is AM1.5G. The sphere is far smaller than the wavelength, and a value for a range is a mean over photon energy. The dip is the lowest clear local minimum from 390 to 750 nm, and its place is only rough.", "The lowest plasmon is taken as the first energy at which ε₁ rises through zero with an ε₂ under 2, or under 5 if that zero is sharp. The strongest peak of energy loss can lie far higher. Over 8 eV ε₁ often grazes zero, so the plasmon can be many eV wide, and another zero could have counted. Its energy hasn't been tested against measurement."], "structure": {"cell": {"a": 4.734, "c": 23.117}, "sites": [["Y", "3a", 0, 0, 0], ["Y", "6c", 0, 0, 0.2444], ["Mg", "3b", 0, 0, 0.5], ["Rh", "6c", 0, 0, 0.1246], ["Rh", "6c", 0, 0, 0.3764]], "relaxed_in": "r²SCAN", "starting_structure": "a calculated one from the Alexandria database"}, "values": {"unscreened_plasma_energy_of_free_electrons_eV": 4.91, "least_unscreened_plasma_energy_over_polarisations_eV": 4.84, "polarisation_of_plasmon_and_onset": "none, as they are those of the mean ε", "lowest_plasmon_eV": 11.93, "interband_onset_eV": null, "reflectance_percent": {"450 nm": 36, "550 nm": 49, "633 nm": 58, "650 nm": 59}, "permittivity_at_633_nm": {"ε1": -6.2, "ε2": 12}, "dip_in_reflectance": {"wavelength_nm": 400, "reflectance_percent": 36}, "interband_ε2": {"0.5 eV": 61, "0.75 eV": 42, "1 eV": 41, "1.25 eV": 26, "1.5 eV": 16, "2 eV": 11, "3 eV": 8.8, "5 eV": 10}, "plasmonic_quality_−ε1/ε2_at_633_nm": 0.52, "colour_CIELAB": {"L*": 75, "a*": 4, "b*": 14, "C*": 15}, "sunlight_absorbed_by_an_opaque_piece_percent": 40, "daylight_through_a_10_nm_film_percent": 41, "width_of_hyperbolic_range_eV": 0.0, "absorption_of_a_small_sphere_in_water_um2_per_um3": {"400 to 700 nm": 24, "700 to 1350 nm": 5.7}, "mean_interband_ε2_from_800_to_2500_nm": 36}, "ground_state": {"method": "r²SCAN", "program": "dft", "energy_above_hull_meV_per_atom": 0, "magnetic_order": "none"}, "notes_on_the_results": {"notes": ["The free electrons' plasma energy is 4.91 eV (4.8 across c and 5.1 along c). The mean ε₁ first rises through zero at 2.53 eV, but with an ε₂ of 8.1 that is too damped to count as a plasmon. The lowest zero that is sharp, or has little loss, is the plasmon at 11.93 eV.", "Up to 8 eV, the mean ε₂ of the transitions between bands has a local peak of 11 at 4.8 eV. It is already over 1 at 0.3 eV, the lowest energy that is looked at, so no onset is given. A clear window, in which it stays under 1 just above the plasmon, is looked for only where the plasmon lies under 5 eV.", "Between 0.5 and 5 eV, a small sphere of it in water absorbs with its most prominent peak at 2.44 eV, where its cross-section for each volume is 29 μm² per μm³ and ε is −0.95 + 7.9i. By 5 eV that cross-section has risen further, to 48. The sphere's plasmon needs ε₁ near −3.5 and a small ε₂.", "From 4.83 eV to 5.02 eV, ε₁ is negative for one polarisation and positive for another. But to count as hyperbolic it has to be larger in size than ε₂ in both, and no such range is 0.05 eV wide. Within that stretch it comes nearest at 4.95 eV, where ε is −0.47 + 10i across c and 0.53 + 11i along c."]}, "run_times": {"this_property": ["r²SCAN single point with independent-particle optics (8 atoms, 500 k-points, 136 bands, k·p interpolation between the k-points): 77 s on 4 vCPUs (AMD EPYC)."]}}